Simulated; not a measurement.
{"formula": "TlFeAlF6", "space_group": "C2", "property": "effective masses", "method": {"name": "r²SCAN+U without spin–orbit coupling or phonons, as the bare bands' conductivity masses, averaged over each edge's carriers at 300 K", "program": "The DFT code and BoltzTraP2 26.3.1"}, "notes": ["A carrier's mass is the harmonic mean over directions.", "The distance to the next band is the least at one k-point, among the states within 0.1 eV of the edge.", "A density-of-states mass is that of one band with both spins which would hold as many carriers.", "Spin–orbit coupling on its heavy atoms can change the masses markedly.", "The moments are held in their order, which a real crystal may have lost at 300 K. Another order, even of nearly the same energy, can halve or double a heavy mass.", "Values are capped at 50 mₑ. A heavier mass is only rough, and the interpolation's noise can make it far too light.", "These masses can depend strongly on the U, and with the same U two codes differed by a quarter in one of our tests. Real carriers in such a crystal may hop as small polarons, which are left out.", "Coordinates of k are in the reciprocal axes of the conventional cell.", "The remaining notes are on the crystal's structure and ground state.", "The crystal's structure is within 0.1 Å of space group P312.", "In our tests on five chlorides and bromides, the gap in r²SCAN with a U was up to 1.5 eV too narrow. We have tested no fluoride, whose gap may be several eV too narrow.", "With spin–orbit coupling a gap in r²SCAN+U is usually too narrow, so it needn't be nearer the real one than the gap without.", "r²SCAN+U can choose the wrong magnetic order, or give one to a crystal that really has none.", "With a U, an order of the d orbitals can distort a crystal far more than it really does."], "caution": "Some of these results are doubtful; see the notes after them.", "values": {"electron_mass_mₑ": 2.5, "electron_masses_by_direction_mₑ": {"along b": 2.2, "at 3° from [101]": 2.3, "at 10° from [10−1]": 3.2}, "electron_density_of_states_mass_mₑ": 1.2, "effective_density_of_conduction_states_at_300_K_per_cm3": 3.5e+19, "conduction_bottom_at": "zone-boundary point k = (0, 1, 0)", "distance_to_the_next_conduction_band_of_its_spin_eV": 0.23, "distance_to_the_conduction_bottom_of_the_other_spin_eV": 0.18, "hole_mass_mₑ": "over 50", "hole_masses_by_direction_mₑ": {"along a": "over 50", "along b": "over 50", "along c": "over 50"}, "hole_density_of_states_mass_mₑ": 27, "effective_density_of_valence_states_at_300_K_per_cm3": 3.6e+21, "valence_top_at": "near k = (0.6, 0.01, −0.28)", "distance_to_the_next_valence_band_of_its_spin_eV": 2.14, "distance_to_the_valence_top_of_the_other_spin_eV": 1.69}, "structure": {"cell": {"a": 5.265, "b": 9.155, "c": 5.958, "beta": 90.06}, "sites": [["Tl", "2a", 0, 0, 0], ["Fe", "2b", 0, 0.3342, 0.5], ["Al", "2b", 0, 0.6673, 0.5], ["F", "4c", 0.1196, 0.5183, 0.3277], ["F", "4c", 0.1577, 0.8005, 0.3249], ["F", "4c", 0.2129, 0.1792, 0.3309]], "relaxed_in": "r²SCAN+U (U = 2.5 eV on Fe)", "starting_structure": "a calculated one from the Alexandria database"}, "ground_state": {"method": "r²SCAN+U", "program": "dft", "energy_above_hull_meV_per_atom": 33, "magnetic_order": "ferromagnetic", "kind_of_order_is_decided_in_this_method": false}, "notes_on_the_results": {"notes": ["Holes, whose edge lies at a point near k = (0.6, 0.01, −0.28): 66 mₑ along a, 160 along b and 1800 along c, with a harmonic mean of 140. Their density-of-states mass, that of one band with both spins which would hold as many carriers as all their valleys do, is 27.5 mₑ. At the edge's own wavevector, the next band of its spin lies 2.72 eV lower. Among the states within 0.1 eV of the edge, that vertical distance falls to about 2.14 eV. The other spin's edge lies about 1.69 eV lower.", "The remaining notes are on the crystal's structure and ground state.", "The crystal's relaxation began in space group P312 with 9 atoms in the primitive cell, and didn't keep that symmetry.", "The magnetic order is undecided, since the lowest states are too close to rank with confidence.", "The gap depends on the order: in r²SCAN+U and on the same k-points, another state, with opposed spins and no net moment, has a gap that is 0.06 eV wider."], "on_the_method": {"known_error": "We have no test on magnets or on bands as narrow as its holes', whose masses depend strongly on the functional and the U, and whose real carriers often hop as small polarons."}}, "run_times": {"this_property": ["r²SCAN+U single point with band energies, 6 runs (9 atoms, 294 k-points, spin-polarised): from 29 s (bands at 1 k-point) to 80 s (bands at 320 k-points) on 16 vCPUs (Intel Xeon), summing to 4.2 min.", "BoltzTraP2, band interpolation and Boltzmann transport (9 atoms, 5 bands, 308 irreducible k-points): 7 s on 4 vCPUs (AMD EPYC).", "Together these used 67 vCPU-minutes."]}}